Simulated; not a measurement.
{"material": "amorphous SiO₂/largely crystalline HfO₂ with an oxide layer of 50% Dy and 50% In, at 3.6×10¹⁴ cations/cm²", "family": "thinner and thicker dipole layers between amorphous silica and largely crystalline hafnia", "design": {"dopant": "Dy", "codopant": "In", "share": 50, "cations": 4}, "added_cations_1e14_per_cm2": {"Dy": 1.81, "In": 1.81}, "method": "Learned potentials made this structure. NEP89 quenched the two films, and PET-MAD relaxed them, and then, with every mass set to 25 u, melted the middle of the stack at 5000 K, held it at 3200 K for 4.5 ps, cooled it to 1400 K in 9 ps and then to 100 K, and relaxed it. r²SCAN in our DFT code at 500 eV (PAW, Γ point, dipole correction) then relaxed it for up to 12 steps, towards 0.12 eV/Å. Atoms tagged 0 stayed where the potentials put them, and those tagged 2 moved as one body. The undoped stacks' and crystalline oxides' values were calculated beforehand in our DFT code, with the same PAW files. A threshold shift is the vacuum step of a blank, which is the same stack with a layer of HfO₂, less this stack's. The learned potential is poor for open 4f shells, so it melted Y in place of Dy, and only the DFT relaxation tells the two apart. There Dy is trivalent, with its 4f electrons held in the core, so their levels are left out of the gap. The blank's layer has as many cations as this one. What HSE06 adds to the blank is taken from a blank with eight. No cell was tested for whether bonds still join the silica to the hafnia.", "check_against_measurements": "At this dose the method failed its check. With La, Al and Y, mean shifts from the blank were 0.165 V off, where predicting no shift gives 0.166, though the three came out in the measured order. From the stack with no layer, which wasn't the check's zero, they were 0.05 V off. The measured values were interpolated or scaled from other doses, and the other elements and quantities are unchecked at this one. Measured with Dy alone, in other stacks: about −0.25 V from a 1 nm cap, of which an unknown share reached the interface (Van Elshocht et al., Journal of Vacuum Science and Technology B 27, 209, 2009). No measured shift was compared for In.", "limits": "There is no silicon channel, gate metal or fixed charge, and the layer was put at the interface by hand. The potentials have no explicit long-range electrostatics. PET-MAD's energies favour large dipoles more than r²SCAN's do, so it probably exaggerates differences between layers. The slab's free faces can set its gap. The melt's height is fixed by an assumed volume for each oxide, which the added thickness mostly repeats.", "note": "This is one small glass. Its step scatters from glass to glass by 0.6 to 1.2 V, depending on the layer, so only the mean of many is a prediction. A state's shares are as our DFT code divides it among the atoms, and another division would give other shares.", "caution": "Some of these results are doubtful; see the notes after them.", "zero_of_the_shifts": "The blank only adds HfO₂ to HfO₂, which should shift nothing, yet its vacuum step lies 0.21 ± 0.05 V from that of the stack with no layer, for an unknown cause. So the zero of these shifts is unsure by about that much, and those from the blank were mostly more negative than the measured ones. This layer's mean shift is negative from the blank and positive from the stack with no layer, so the calculation doesn't show which way it moves a threshold.", "threshold_shift_of_all_cells_V": {"mean": -0.118, "standard_error": 0.064, "cells": 128, "mean_from_the_stack_with_no_layer": 0.095}, "r2SCAN": {"vacuum_step_hafnia_less_silica_eV": -1.164, "slab_gap_eV": 4.088, "highest_filled_state_shares": {"Si": 0.01, "O": 0.94, "Hf": 0.02, "Dy": 0.02, "In": 0.01}, "lowest_empty_state_shares": {"Si": 0.02, "O": 0.49, "Hf": 0.36, "Dy": 0.03, "In": 0.1}, "threshold_shift_V": -0.795, "largest_force_left_eV_per_angstrom": 0.074, "dopants": {"Dy": {"effective_coordination_number": 4.62, "oxygen_bond_angstrom": 2.229, "share_of_its_oxygens_on_Si": 0.25, "share_of_its_oxygens_on_Hf": 0.75}, "In": {"effective_coordination_number": 5.39, "oxygen_bond_angstrom": 2.15, "share_of_its_oxygens_on_Si": 0.25, "share_of_its_oxygens_on_Hf": 0.92}}, "Si_O_Si_bridges": 44, "oxygens_on_one_Si": 8, "O_O_bonds": 0}, "structure_from_the_learned_potentials": {"cell_angstrom": [10.5, 10.5, 28.0], "elements": "Si Si Si O Si O Si O O O O Si Si Si Si O O Si O Si Si O O Si O Si O O Si O O Si O Si O Si Si O Si Si Si O O O O O O O O Si O O O O Si O O O O O O O O O O O O O O O O O O Hf Hf O O O O O O O O O Hf O O O O O O O O Hf O O O Hf O Hf O O Hf O Hf Hf Hf O O O Hf O O Hf Hf O O Hf O O Hf Hf O O O Hf Hf O O Hf Hf O Hf O O O O Hf Hf O O Hf O O O O Dy Dy O In O In O O", "tags": "1011110001110111010111011010011010000100011100000101010010010000010101112111121121112221222121112212112211222222221122221121211112112121121212211111111111", "positions_angstrom": [[2.623, 6.22, 11.801], [4.583, 10.281, 6.413], [5.38, 5.855, 11.176], [0.965, 0.938, 10.647], [1.157, 7.622, 14.118], [8.125, 3.9, 10.425], [7.96, 3.932, 8.799], [3.571, 0.845, 5.655], [2.392, 4.998, 7.917], [0.717, 3.683, 14.092], [5.788, 6.864, 9.982], [9.344, 8.972, 12.414], [2.43, 1.911, 6.172], [2.022, 3.19, 14.947], [4.584, 3.01, 10.769], [3.318, 0.426, 10.122], [4.439, 0.126, 8.016], [0.294, 4.095, 12.597], [9.932, 1.533, 7.672], [8.292, 5.201, 11.36], [10.035, 1.219, 11.291], [4.247, 6.206, 12.295], [4.771, 2.489, 9.194], [2.44, 1.046, 11.336], [4.796, 4.57, 10.449], [3.667, 1.329, 8.818], [2.904, 6.486, 10.202], [2.744, 3.464, 5.744], [8.448, 7.494, 6.97], [1.037, 6.339, 15.075], [2.355, 0.329, 12.733], [3.612, 7.319, 6.7], [1.548, 4.966, 11.959], [7.721, 10.218, 6.232], [0.664, 5.128, 6.052], [2.115, 6.365, 8.749], [6.062, 6.389, 8.439], [10.234, 2.73, 11.895], [2.249, 4.91, 6.292], [8.604, 1.15, 8.525], [9.87, 1.815, 6.068], [3.069, 2.597, 11.271], [7.825, 8.715, 12.963], [8.65, 6.367, 10.328], [9.361, 3.34, 5.73], [0.924, 1.578, 5.603], [7.606, 2.42, 8.34], [9.434, 7.773, 8.248], [8.337, 8.736, 5.93], [9.805, 7.335, 9.743], [4.711, 6.505, 7.579], [5.586, 2.743, 12.024], [7.852, 10.403, 7.844], [9.831, 8.497, 10.895], [9.651, 4.77, 6.474], [9.295, 4.494, 8.047], [0.631, 6.471, 9.438], [6.132, 10.405, 5.886], [3.072, 6.178, 5.644], [6.823, 5.636, 12.039], [4.128, 8.732, 6.114], [7.008, 7.414, 7.664], [8.808, 6.131, 6.14], [6.715, 4.896, 8.428], [2.352, 7.602, 7.71], [1.631, 8.9, 15.077], [8.712, 0.802, 5.488], [2.07, 7.387, 12.775], [2.51, 1.845, 7.799], [8.941, 1.038, 10.1], [9.561, 0.121, 12.428], [9.41, 5.038, 12.53], [8.753, 1.708, 22.438], [3.349, 6.782, 18.431], [6.19, 1.845, 16.98], [4.145, 10.202, 16.594], [1.538, 10.139, 17.704], [8.723, 3.459, 20.484], [2.151, 4.029, 16.34], [9.937, 1.751, 18.885], [1.069, 8.694, 22.512], [1.666, 7.337, 17.576], [7.344, 5.29, 18.541], [2.12, 5.099, 18.52], [4.878, 5.196, 20.968], [8.757, 8.7, 22.448], [8.72, 10.447, 20.492], [9.698, 6.987, 16.761], [5.998, 3.45, 20.672], [3.508, 1.701, 22.45], [8.726, 6.958, 20.482], [2.171, 1.905, 18.323], [0.753, 6.953, 20.682], [3.353, 3.5, 18.228], [4.321, 8.711, 18.751], [9.904, 5.292, 18.769], [3.509, 8.691, 22.438], [7.467, 6.949, 22.064], [9.724, 10.488, 16.659], [10.133, 5.204, 20.969], [4.552, 6.82, 16.855], [6.804, 10.384, 16.541], [7.462, 3.454, 22.064], [3.474, 6.93, 20.49], [8.412, 6.971, 18.324], [3.342, 0.106, 18.38], [10.133, 8.699, 20.981], [3.468, 10.453, 20.493], [3.469, 3.441, 20.484], [3.507, 5.187, 22.444], [10.134, 1.702, 20.976], [1.067, 1.702, 22.506], [1.064, 5.202, 22.502], [7.465, 10.451, 22.072], [5.658, 8.622, 16.906], [5.934, 4.897, 14.786], [0.746, 3.452, 20.686], [2.218, 10.448, 22.081], [6.318, 8.697, 22.496], [0.747, 10.449, 20.698], [8.655, 3.52, 18.363], [5.973, 5.138, 16.946], [6.312, 5.2, 22.493], [10.169, 3.463, 16.943], [8.754, 5.208, 22.435], [0.686, 5.431, 17.02], [5.298, 2.993, 13.998], [6.783, 2.031, 14.957], [4.737, 3.348, 16.714], [2.217, 6.944, 22.075], [0.347, 8.726, 16.922], [9.826, 8.667, 18.773], [4.877, 1.701, 20.974], [7.118, 8.573, 18.404], [6.315, 1.707, 22.497], [7.455, 1.72, 18.5], [4.79, 0.886, 14.068], [4.885, 8.695, 20.971], [0.498, 1.522, 17.208], [5.993, 10.451, 20.687], [7.068, 6.871, 16.431], [2.217, 3.448, 22.073], [5.999, 6.946, 20.673], [4.68, 5.11, 18.771], [1.73, 1.634, 15.442], [3.354, 3.313, 14.094], [6.799, 6.851, 14.225], [6.712, 10.423, 14.273], [5.703, 8.56, 14.843], [3.008, 0.036, 14.664], [4.7, 1.665, 18.718], [8.345, 10.335, 18.377], [7.294, 3.557, 16.87], [10.223, 8.155, 13.513]]}, "structure_after_r2SCAN": {"cell_angstrom": [10.5, 10.5, 28.0], "elements": "Si Si Si O Si O Si O O O O Si Si Si Si O O Si O Si Si O O Si O Si O O Si O O Si O Si O Si Si O Si Si Si O O O O O O O O Si O O O O Si O O O O O O O O O O O O O O O O O O Hf Hf O O O O O O O O O Hf O O O O O O O O Hf O O O Hf O Hf O O Hf O Hf Hf Hf O O O Hf O O Hf Hf O O Hf O O Hf Hf O O O Hf Hf O O Hf Hf O Hf O O O O Hf Hf O O Hf O O O O Dy Dy O In O In O O", "tags": "1011110001110111010111011010011010000100011100000101010010010000010101112111121121112221222121112212112211222222221122221121211112112121121212211111111111", "positions_angstrom": [[2.662, 6.276, 11.718], [4.583, 10.281, 6.413], [5.387, 5.875, 11.146], [0.998, 0.99, 10.597], [1.249, 7.707, 13.937], [8.157, 3.936, 10.413], [7.96, 3.932, 8.799], [3.571, 0.845, 5.655], [2.392, 4.998, 7.917], [0.815, 3.736, 13.971], [5.8, 6.893, 9.966], [9.438, 9.055, 12.315], [2.43, 1.911, 6.172], [2.196, 3.308, 14.724], [4.605, 3.034, 10.745], [3.338, 0.402, 10.098], [4.439, 0.126, 8.016], [0.335, 4.172, 12.508], [9.932, 1.533, 7.672], [8.316, 5.243, 11.332], [10.078, 1.291, 11.244], [4.259, 6.251, 12.254], [4.771, 2.489, 9.194], [2.469, 1.049, 11.29], [4.777, 4.6, 10.424], [3.667, 1.329, 8.818], [2.962, 6.523, 10.134], [2.744, 3.464, 5.744], [8.448, 7.494, 6.97], [1.211, 6.382, 14.832], [2.416, 0.277, 12.652], [3.612, 7.319, 6.7], [1.574, 5.041, 11.856], [7.721, 10.218, 6.232], [0.664, 5.128, 6.052], [2.115, 6.365, 8.749], [6.062, 6.389, 8.439], [10.268, 2.811, 11.803], [2.249, 4.91, 6.292], [8.604, 1.15, 8.525], [9.87, 1.815, 6.068], [3.101, 2.589, 11.243], [7.901, 8.797, 12.763], [8.668, 6.445, 10.346], [9.361, 3.34, 5.73], [0.924, 1.578, 5.603], [7.606, 2.42, 8.34], [9.434, 7.773, 8.248], [8.337, 8.736, 5.93], [9.843, 7.364, 9.731], [4.711, 6.505, 7.579], [5.68, 2.786, 11.929], [7.852, 10.403, 7.844], [9.945, 8.576, 10.818], [9.651, 4.77, 6.474], [9.295, 4.494, 8.047], [0.641, 6.46, 9.442], [6.132, 10.405, 5.886], [3.072, 6.178, 5.644], [6.836, 5.655, 11.982], [4.128, 8.732, 6.114], [7.008, 7.414, 7.664], [8.808, 6.131, 6.14], [6.715, 4.896, 8.428], [2.352, 7.602, 7.71], [1.761, 8.963, 14.885], [8.712, 0.802, 5.488], [2.09, 7.523, 12.557], [2.51, 1.845, 7.799], [8.953, 1.053, 10.094], [9.639, 0.202, 12.4], [9.44, 5.095, 12.496], [8.961, 1.842, 22.159], [3.536, 6.913, 18.16], [6.403, 1.978, 16.716], [4.278, 10.239, 16.366], [1.715, 10.274, 17.459], [8.93, 3.592, 20.205], [2.35, 4.135, 16.122], [10.135, 1.882, 18.618], [1.276, 8.828, 22.232], [1.852, 7.461, 17.323], [7.543, 5.427, 18.295], [2.324, 5.227, 18.269], [5.085, 5.33, 20.689], [8.964, 8.834, 22.168], [8.928, 10.581, 20.213], [9.887, 7.122, 16.501], [6.205, 3.583, 20.392], [3.715, 1.834, 22.171], [8.934, 7.092, 20.203], [2.369, 2.035, 18.067], [0.96, 7.086, 20.403], [3.547, 3.626, 17.932], [4.532, 8.834, 18.501], [10.099, 5.434, 18.501], [3.716, 8.825, 22.159], [7.674, 7.083, 21.785], [9.906, 10.622, 16.398], [10.341, 5.338, 20.69], [4.738, 6.951, 16.589], [6.954, 10.518, 16.261], [7.669, 3.588, 21.785], [3.682, 7.063, 20.211], [8.602, 7.108, 18.064], [3.516, 0.24, 18.134], [10.341, 8.833, 20.702], [3.675, 10.587, 20.214], [3.676, 3.574, 20.205], [3.714, 5.321, 22.165], [10.341, 1.835, 20.697], [1.274, 1.836, 22.227], [1.271, 5.336, 22.223], [7.672, 10.585, 21.793], [5.834, 8.751, 16.672], [6.107, 5.071, 14.598], [0.953, 3.585, 20.406], [2.426, 10.581, 21.802], [6.525, 8.831, 22.217], [0.954, 10.583, 20.419], [8.854, 3.659, 18.093], [6.17, 5.28, 16.706], [6.52, 5.334, 22.214], [10.358, 3.588, 16.694], [8.961, 5.342, 22.156], [0.883, 5.555, 16.781], [5.444, 3.17, 13.896], [7.012, 2.178, 14.698], [4.933, 3.449, 16.379], [2.424, 7.077, 21.796], [0.523, 8.855, 16.682], [10.021, 8.794, 18.523], [5.084, 1.835, 20.695], [7.316, 8.728, 18.154], [6.522, 1.84, 22.218], [7.664, 1.854, 18.23], [4.909, 1.086, 14.032], [5.092, 8.829, 20.692], [0.687, 1.641, 16.951], [6.2, 10.584, 20.408], [7.258, 7.027, 16.215], [2.425, 3.581, 21.794], [6.206, 7.08, 20.394], [4.877, 5.224, 18.481], [1.95, 1.754, 15.228], [3.487, 3.526, 13.836], [6.996, 7.022, 14.034], [6.832, 10.59, 14.013], [5.843, 8.702, 14.607], [3.174, 0.09, 14.524], [4.903, 1.79, 18.417], [8.543, 10.471, 18.113], [7.485, 3.703, 16.617], [10.269, 8.227, 13.443]]}, "notes_on_the_results": {"known_limit": "Where our DFT code holds a lanthanide's 4f shell in the core, it uses pslibrary's PAW files with an added f projector. That projector was set by agreement with VASP, so a repeat in VASP isn't wholly independent. "}, "run_times": ["melt and quench of 2 cells with the learned potential PET-MAD, 64 runs (154 atoms): 1,740 to 5,097 s each on 4 vCPUs (AMD EPYC, Intel Xeon).", "r²SCAN relaxation in our DFT code, 128 runs (154 atoms): 79 to 1,364 s each on 16 vCPUs (AMD EPYC, Intel Xeon).", "HSE06 single point in our DFT code, 4 runs (154 atoms): 399 to 471 s each on 16 vCPUs (AMD EPYC)."]}